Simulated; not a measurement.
{"formula": "ZnS", "space_group": "P6_3mc", "property": "Seebeck coefficient against doping and temperature", "of": {"carriers": "electrons"}, "method": {"name": "Boltzmann equation at a constant relaxation time, on HSE06's bands with spin–orbit coupling, as our own script fitted them to its levels and r²SCAN's", "program": "The DFT code and BoltzTraP2 26.3.1"}, "notes": ["BoltzTraP2 interpolated the bands from 85 k-points that symmetry leaves distinct, and misses further points near the edges by about 1 meV.", "Each mass is that of one parabolic band with as many electrons and the same conductivity or Seebeck coefficient.", "The values without an axis are for grains of all orientations side by side.", "While one sign of carrier conducts, the coefficient depends on how the relaxation time changes with energy, and not on its length. The second set of values has scattering in proportion to the density of states, which in doped crystals missed measurements by more, nearly always falling short, and sometimes had the wrong sign.", "The highest power factor is sought among the dopings of 10¹⁷ to 10²¹ per cm³ that give the coefficient the carriers' own sign, and leave the Fermi level within 0.5 eV of the gap.", "Doping only moves the Fermi level in the static crystal's bands, which is crude at 10²¹ per cm³. Phonon drag and polarons are left out, and whether the crystal can be so doped or so heated isn't calculated.", "The remaining notes are on the crystal's structure and ground state.", "The gap in r²SCAN is typically 20 to 30% too narrow, by our tests."], "caution": "Some of these results are doubtful; see the notes after them.", "values": {"net_doping_per_cm3": [1e+18, 1e+19, 1e+20, 1e+21], "seebeck_coefficient_microvolt_per_K": {"300 K": [-291, -119, -31, null], "600 K": [-380, -193, -61, null], "900 K": [-435, -242, -89, null]}, "seebeck_coefficient_with_scattering_by_density_of_states_microvolt_per_K": {"300 K": [-242, -83, -14, null], "600 K": [-329, -146, -30, null], "900 K": [-381, -191, -47, null]}, "seebeck_coefficient_by_axis_microvolt_per_K": {"a": {"300 K": [-291, -118, -31, null], "600 K": [-380, -192, -60, null], "900 K": [-434, -242, -88, null]}, "c": {"300 K": [-291, -119, -31, null], "600 K": [-381, -193, -61, null], "900 K": [-435, -243, -89, null]}}, "conductivity_over_relaxation_time_1e18_per_ohm_m_s": {"300 K": [0.13, 1.3, 11, null], "600 K": [0.13, 1.3, 11, null], "900 K": [0.12, 1.2, 11, null]}, "conductivity_over_relaxation_time_by_axis_1e18_per_ohm_m_s": {"a": {"300 K": [0.13, 1.2, 10, null], "600 K": [0.12, 1.2, 10, null], "900 K": [0.12, 1.1, 10, null]}, "c": {"300 K": [0.15, 1.4, 12, null], "600 K": [0.14, 1.4, 12, null], "900 K": [0.14, 1.3, 12, null]}}, "fermi_level_above_the_conduction_band_bottom_eV": {"300 K": [-0.02, 0.07, 0.34, null], "600 K": [-0.1, 0.04, 0.34, null], "900 K": [-0.2, 0.0, 0.32, null]}, "conductivity_mass_in_electron_masses": {"300 K": [0.21, 0.22, 0.26, null], "600 K": [0.22, 0.22, 0.26, null], "900 K": [0.23, 0.23, 0.27, null]}, "seebeck_mass_in_electron_masses": {"300 K": [0.2, 0.21, 0.22, null], "600 K": [0.21, 0.21, 0.22, null], "900 K": [0.21, 0.21, 0.22, null]}, "highest_power_factor_over_relaxation_time_1e10_W_per_m_K2_s": {"300 K": 1.8, "600 K": 5.1, "900 K": 9.1}, "doping_at_that_power_factor_per_cm3": {"300 K": 8e+18, "600 K": 2e+19, "900 K": 4e+19}, "seebeck_coefficient_at_that_power_factor_microvolt_per_K": {"300 K": -131, "600 K": -136, "900 K": -136}, "gap_of_these_bands_eV": 3.42}, "structure": {"cell": {"a": 3.806, "c": 6.245}, "sites": [["Zn", "2b", "1/3", "2/3", 0], ["S", "2b", "1/3", "2/3", 0.3743]], "relaxed_in": "r²SCAN", "starting_structure": "a measured one from the Crystallography Open Database"}, "ground_state": {"method": "r²SCAN", "program": "dft", "energy_above_hull_meV_per_atom": 0, "magnetic_order": "none"}, "notes_on_the_results": {"notes": ["The bands are r²SCAN's, corrected by a fit to HSE06's own levels at 54 k-points. Near the edges the fit misses a point that is left out of it by about 2 meV, on average.", "The bands have a gap of 3.42 eV, against a gap of 2.76 eV in r²SCAN with spin–orbit coupling.", "Within 0.3 eV of their bottom, the conduction bands have minima at Γ (one valley).", "A null Seebeck coefficient at one doping is where the Fermi level would lie over 0.5 eV beyond the gap, which wasn't calculated."], "on_the_method": {"known_error": "In our only tests with gaps over 1 eV in r²SCAN, on three oxides and TiCoSb, whose gaps reach 2.2 eV, it fell short of all 14 measured coefficients, typically by a third."}}, "run_times": {"this_property": ["r²SCAN+SOC single point with band energies, 4 runs (4 atoms, 144 k-points): from 10 s (bands at 13 k-points) to 27 s (bands at 56 k-points) on 4 vCPUs, summing to 73 s.", "Gaussian-process model of a hybrid's correction to the bands, 3 runs: 2 s each on 4 vCPUs (AMD EPYC), summing to 6 s.", "HSE06+SOC single point with band energies, 2 runs (4 atoms, 75 k-points, light settings): 35 s (bands at 16 k-points) and 38 s (bands at 28 k-points) on 16 vCPUs (AMD EPYC).", "BoltzTraP2, band interpolation and Boltzmann transport (4 atoms, 14 bands, 85 irreducible k-points): 12 s on 4 vCPUs (AMD EPYC).", "BoltzTraP2, band interpolation and search for valleys (4 atoms, 14 bands, 85 irreducible k-points): 6 s on 4 vCPUs (AMD EPYC).", "Together these used 26 vCPU-minutes."]}}